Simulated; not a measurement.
{"formula": "CaMg2P2", "space_group": "P-3m1", "property": "dielectric response", "method": {"name": "r²SCAN perturbation theory, at 0 K", "program": "dft", "known_error": "In our tests against measurements, in r²SCAN, electronic permittivities of main-group and closed-shell compounds were typically 4% too high (65 crystals), and static ones under 20 were 4% off (85, mostly measured at room temperature)."}, "notes": ["The indices and the reflectance, at normal incidence, hold well below the gap and above the vibrations, and the polarisability is by Clausius and Mossotti's relation. A single permittivity is a mean over directions, and the single index and the reflectance follow from the mean electronic permittivity. The principal indices are listed lowest first, and the birefringence is their spread.", "Tensors have x along a and y in the plane of a and b, and a Born tensor is that of the atom at its site's listed position, with a row for each direction of the field.", "The listed frequencies are harmonic, at Γ and transverse, with each degenerate set given once. Stability away from Γ wasn't calculated.", "The remaining notes are on the crystal's structure and ground state.", "The gap in r²SCAN is typically 20 to 30% too narrow, by our tests."], "caution": "Some of these results are doubtful; see the notes after them.", "values": {"static_permittivity": 13.4, "electronic_permittivity": 7.0, "ionic_permittivity": 6.42, "refractive_index": 2.65, "principal_refractive_indices": [2.628, 2.628, 2.682], "birefringence": 0.054, "reflectance_below_the_gap": 0.204, "electronic_polarisability_Å3_per_formula_unit": 17.1, "static_permittivity_tensor": [[12.6, 0, 0], [0, 12.6, 0], [0, 0, 15.1]], "electronic_permittivity_tensor": [[6.91, 0, 0], [0, 6.91, 0], [0, 0, 7.19]], "born_charges_e": [{"site": "Ca", "mean": 2.36, "tensor": [[2.28, 0, 0], [0, 2.28, 0], [0, 0, 2.52]]}, {"site": "Mg", "mean": 1.76, "tensor": [[1.77, 0, 0], [0, 1.77, 0], [0, 0, 1.73]]}, {"site": "P", "mean": -2.94, "tensor": [[-2.91, 0, 0], [0, -2.91, 0], [0, 0, -2.99]]}], "infrared_active_frequencies_cm-1": [167, 219, 307, 322], "permittivity_that_each_adds": [1.42, 2.14, 0.5, 2.36], "other_optical_frequencies_cm-1": [169, 266, 280, 329], "highest_polar_longitudinal_frequency_cm-1": 401}, "structure": {"cell": {"a": 4.231, "c": 6.948}, "sites": [["Ca", "1a", 0, 0, 0], ["Mg", "2d", "1/3", "2/3", 0.3651], ["P", "2d", "1/3", "2/3", 0.7463]], "relaxed_in": "r²SCAN", "starting_structure": "a calculated one, made by putting other elements into a structure from the Materials Project or the Crystallography Open Database and relaxing it with the learned potential PET-OMat"}, "ground_state": {"method": "r²SCAN", "program": "dft", "energy_above_hull_meV_per_atom": 0, "magnetic_order": "none"}, "notes_on_the_results": {"notes": ["The k-mesh may be coarse for the vibrations. It wasn't refined further, since a small error in their forces would change the static permittivity by under 4%.", "Of the 6.42 that the ions add to the mean permittivity, 2.36 comes from the vibration at 322 cm⁻¹ (kinetic energy 52% Mg and 47% P), 2.14 from that at 219 cm⁻¹ (57% Ca and 43% P) and 1.42 from that at 167 cm⁻¹ (73% Ca, 15% Mg and 12% P). The polar vibrations' mean frequency, weighted by what each adds and taken over inverse squares, is 228 cm⁻¹.", "The lowest optical vibration's kinetic energy is 73% Ca, 15% Mg and 12% P, and the highest one's 62% Mg and 38% P.", "The structure's symmetry forbids piezoelectricity."]}, "run_times": {"this_property": ["r²SCAN DFPT Γ-point phonons, permittivity and Born charges with their ground state (5 atoms, 196 k-points, further k-points of its own for the field's response): 44 s on 4 vCPUs (Intel Xeon 6975P-C)."]}}